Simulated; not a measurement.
{"formula": "CeAu2Ge2", "space_group": "C2/m", "property": "a calculation that gave no result", "of": {"calculation": "a calculation under pressure"}, "method": {"name": "a calculation under pressure, for the crystal as relaxed in r²SCAN", "program": "The DFT code for the ground state"}, "notes": ["The remaining notes are on the crystal's structure and ground state.", "r²SCAN leaves the 4f electron of trivalent Ce at the Fermi level, which can make an insulator a metal. A partly filled 4f shell has several states in r²SCAN, and a calculation can end in one that is up to 0.1 eV per atom above the lowest.", "r²SCAN can give a metal moments that are too large, or that the real one lacks, and can choose the wrong order."], "caution": "The crystal's structure or ground state is in some doubt; see the notes after the results.", "structure": {"cell": {"a": 11.29, "b": 4.457, "c": 4.473, "beta": 113.3}, "sites": [["Ce", "2a", 0, 0, 0], ["Au", "4i", 0.2458, 0, 0.7721], ["Ge", "4i", 0.3823, 0, 0.4115]], "relaxed_in": "r²SCAN", "starting_structure": "a calculated one from the Materials Project"}, "ground_state": {"method": "r²SCAN", "program": "dft", "energy_above_hull_meV_per_atom": 0, "magnetic_order": "antiferromagnetic", "kind_of_order_is_decided_in_this_method": false}, "notes_on_the_results": {"notes": ["A strained cell's calculation didn't finish.", "The remaining notes are on the crystal's structure and ground state.", "The crystal's relaxation began in space group I4/mmm with 5 atoms in the primitive cell, and didn't keep that symmetry.", "The magnetic order is undecided, since the lowest states are too close to rank with confidence."]}, "run_times": {"this_calculation": ["r²SCAN relaxation in a fixed cell, with its SCF unconverged, 4 runs (20 atoms, 240 k-points, spin-polarised): 17 to 34 min each on 16 vCPUs (AMD EPYC), summing to 96 min.", "r²SCAN relaxation in a fixed cell, 2 runs (20 atoms, 240 k-points, spin-polarised): 2.7 h (3 steps) and 3.1 h (8 steps) on 32 vCPUs (Intel Xeon).", "r²SCAN relaxation in a fixed cell, out of memory (20 atoms, 240 k-points, spin-polarised): 6 s on 32 vCPUs (AMD EPYC).", "Together these used 211 vCPU-hours."]}}